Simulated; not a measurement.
{"formula": "LaNi2Ga", "space_group": "Pmma", "property": "relaxed structure and formation energy", "method": {"name": "r²SCAN", "program": "dft", "known_error": "On alloys and other crystals with few anions or none in our tests, it missed measured formation enthalpies by 0.05 eV per atom and volumes by 1.5% on average. Its competing phases and elements may have used any of our builds. Put on one zero, their energies agreed within 0.13 meV per atom in nine of ten, but about one magnetic run in fifty ended in another state."}, "notes": ["A learned potential took the relaxation's first steps, and DFT finished it. No distortion of lower symmetry was looked for, except any that an order of spins or orbitals brings, so the crystal may be unstable against one.", "The hull is built from a list of measured and predicted phases of these elements, in the same method. Most of those were relaxed by a learned potential and then loosely by DFT, which in a few left the potential's cell as it was.", "In our tests the cohesive energies of 22 transition metals missed by 0.4 eV per atom on average, and a compound carries its elements' errors in proportion.", "The states at the Fermi level are averaged over about 0.1 eV.", "A label such as Ni1 counts that element's sites, in the structure's order.", "The formation energy is relative to double hcp La, ferromagnetic fcc Ni and α-Ga."], "caution": "Some of these results are doubtful; see the notes after them.", "structure": {"cell": {"a": 5.175, "b": 4.022, "c": 6.8}, "sites": [["La", "2e", 0.25, 0, 0.2998], ["Ni", "2b", 0, 0.5, 0], ["Ni", "2e", 0.25, 0, 0.8854], ["Ga", "2f", 0.25, 0.5, 0.69]], "relaxed_in": "r²SCAN", "before_relaxation": {"source": "a calculated one from the Alexandria database", "space_group": "Pmma", "cell": {"a": 5.198, "b": 4.059, "c": 6.809}, "sites": [["La", "2e", 0.25, 0, 0.2974], ["Ni", "2b", 0, 0.5, 0], ["Ni", "2e", 0.25, 0, 0.8798], ["Ga", "2f", 0.25, 0.5, 0.6799]]}}, "values": {"formation_energy_eV_per_atom": -0.507, "energy_above_hull_meV_per_atom": 5, "cohesive_energy_eV_per_atom": 4.53, "band_gap_eV": 0.0, "states_at_fermi_level_per_eV_per_atom": 0.5, "unenhanced_sommerfeld_coefficient_mJ_per_K2_per_mol_of_atoms": 1.18, "density_g_per_cm3": 7.65, "volume_Å3_per_atom": 17.69, "magnetic_order": "none", "dimensions_of_bonding": 3, "is_polar": false, "nearest_neighbours_Å": {"Ni–Ga": 2.41, "La–Ni": 2.82}, "neighbours": {"La": "7 Ni (1 at 2.82, 2 at 2.88 and 4 at 3.14 Å), 6 Ga (4 at 3.28 and 2 at 3.33 Å) and 4 La (2 at 3.76 and 2 at 4.02 Å) [1 more Ni at 3.98 Å]", "Ni1": "2 Ga at 2.47 Å, 6 Ni (4 at 2.52 and 2 at 2.59 Å) and 4 La at 3.14 Å [distorted icosahedron]", "Ni2": "2 Ga at 2.41 Å, 4 Ni at 2.52 Å and 3 La (1 at 2.82 and 2 at 2.88 Å)", "Ga": "4 Ni (2 at 2.41 and 2 at 2.47 Å) and 6 La (4 at 3.28 and 2 at 3.33 Å)"}, "shortest_distances_of_other_pairs_Å": {"Ga–Ga": 3.66}, "lowest_mixture_of_other_formulas": [{"formula": "LaNiGa", "space_group": "P2_1/c", "share_of_atoms": 0.5, "formation_energy_eV_per_atom": -0.615, "structure_is_from": "the Materials Project"}, {"formula": "LaNi4Ga", "space_group": "Cmmm", "share_of_atoms": 0.5, "formation_energy_eV_per_atom": -0.408, "structure_is_by_analogy": true}], "energy_above_that_mixture_meV_per_atom": 5}, "notes_on_the_results": {"notes": ["Learned potentials relaxed some other structures of this formula and put them higher, and DFT didn't calculate them, so one may still be lower. The nearest is in space group Pnma, and is estimated to lie about 45 meV per atom higher.", "The relaxed crystal is itself among the listed phases, one built by analogy with a form of LaNi₂In.", "No lower state came from starting with parallel or opposed spins."]}, "run_times": {"relaxation_and_ground_state": ["The learned potential PET-OMat, first guess at the structure, which DFT may not use (8 atoms): 8 s on 4 vCPUs (Intel Xeon).", "r²SCAN single point, 9 runs (8 atoms): from 6 s (224 k-points, light settings) to 36 s (224 k-points, spin-polarised, light settings) on 4 vCPUs, summing to 2.9 min.", "r²SCAN single point, 3 runs (16 atoms, spin-polarised, light settings): from 11 s (112 k-points) to 22 s (120 k-points) on 16 vCPUs, summing to 48 s.", "r²SCAN relaxation (8 atoms, 280 k-points, 5 steps): 9 s on 16 vCPUs (AMD EPYC).", "r²SCAN single point with band energies (8 atoms, 320 k-points, bands at 270 k-points): 10 s on 16 vCPUs (AMD EPYC).", "Together these used 30 vCPU-minutes."]}}